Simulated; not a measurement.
{"formula": "LaAs3S6", "space_group": "P2_1/m", "property": "electric field gradients and quadrupole couplings", "method": {"name": "r²SCAN+rVV10", "program": "dft", "known_error": "In our tests on 74 crystals, 83 quadrupole couplings of various elements lay typically 10% from the measured ones, and within 25% four times in five, though small ones can be far off."}, "notes": ["The gradients are for atoms at rest. Vzz is the tensor's principal value of largest size. A coupling is the size of eQVzz/h, for the isotope's tabulated quadrupole moment Q (Stone, IAEA, INDC(NDS)-0833, 2021). A site's number counts its element's sites in the structure's order."], "caution": "Some of these results are doubtful; see the notes after them.", "structure": {"cell": {"a": 11.484, "b": 3.702, "c": 11.493, "beta": 107.48}, "sites": [["La", "2e", 0.1899, 0.25, 0.037], ["As", "2e", 0.3384, 0.25, 0.4563], ["As", "2e", 0.6128, 0.25, 0.1423], ["As", "2e", 0.9381, 0.25, 0.6994], ["S", "2e", 0.1354, 0.25, 0.4564], ["S", "2e", 0.2494, 0.25, 0.7958], ["S", "2e", 0.597, 0.25, 0.4084], ["S", "2e", 0.6069, 0.25, 0.9422], ["S", "2e", 0.764, 0.25, 0.751], ["S", "2e", 0.9744, 0.25, 0.1248]], "relaxed_in": "r²SCAN+rVV10", "starting_structure": "a calculated one from the Open Quantum Materials Database"}, "values": {"sites": {"La": {"Vzz_1e21_V_per_m2": -5.59, "asymmetry": 0.99, "isotope": "139La", "quadrupole_coupling_size_MHz": 27.8, "highest_NQR_line_MHz": 5.33}, "As1": {"Vzz_1e21_V_per_m2": -9.66, "asymmetry": 0.18, "Vzz_axis": "at 47° to its shortest bond (to S)", "isotope": "75As", "quadrupole_coupling_size_MHz": 72.6, "highest_NQR_line_MHz": 36.5}, "As2": {"Vzz_1e21_V_per_m2": -11.6, "asymmetry": 0.02, "Vzz_axis": "at 40° to its shortest bond (to S)", "isotope": "75As", "quadrupole_coupling_size_MHz": 87.2, "highest_NQR_line_MHz": 43.6}, "As3": {"Vzz_1e21_V_per_m2": -16.0, "asymmetry": 0.07, "Vzz_axis": "towards a neighbouring S", "isotope": "75As", "quadrupole_coupling_size_MHz": 121, "highest_NQR_line_MHz": 60.3}, "S1": {"Vzz_1e21_V_per_m2": -5.93, "asymmetry": 0.95, "isotope": "33S", "quadrupole_coupling_size_MHz": 9.94, "highest_NQR_line_MHz": 5.68}, "S2": {"Vzz_1e21_V_per_m2": -16.6, "asymmetry": 0.67, "isotope": "33S", "quadrupole_coupling_size_MHz": 27.9, "highest_NQR_line_MHz": 15.0}, "S3": {"Vzz_1e21_V_per_m2": -16.0, "asymmetry": 0.67, "isotope": "33S", "quadrupole_coupling_size_MHz": 26.8, "highest_NQR_line_MHz": 14.4}, "S4": {"Vzz_1e21_V_per_m2": 12.4, "asymmetry": 0.54, "isotope": "33S", "quadrupole_coupling_size_MHz": 20.8, "highest_NQR_line_MHz": 10.9}, "S5": {"Vzz_1e21_V_per_m2": 14.6, "asymmetry": 0.42, "isotope": "33S", "quadrupole_coupling_size_MHz": 24.5, "highest_NQR_line_MHz": 12.6}, "S6": {"Vzz_1e21_V_per_m2": -6.25, "asymmetry": 0.53, "isotope": "33S", "quadrupole_coupling_size_MHz": 10.5, "highest_NQR_line_MHz": 5.49}}}, "ground_state": {"method": "r²SCAN+rVV10", "program": "dft", "energy_above_hull_meV_per_atom": 79, "magnetic_order": "none"}, "notes_on_the_results": {"notes": ["By Löwdin's projections, As1's p orbital along the axis of Vzz holds 0.96 electrons, and the two across it 0.82 each on average; As2's p orbital along the axis of Vzz holds 0.97 electrons, and the two across it 0.82 each on average; As3's p orbital along the axis of Vzz holds 0.93 electrons, and the two across it 0.82 each on average. These counts move charge from anions to cations, so they compare only between sites with like neighbours, and to about 0.03 electron. In our tests an imbalance of under 0.2 electron followed the gradient poorly.", "Where the asymmetry is near 1, Vzz's sign and axis say little.", "The remaining notes are on the crystal's structure and ground state.", "At its size, the gap in r²SCAN+rVV10 is typically 20 to 40% too narrow, by our tests, and can be under half the real one."]}, "run_times": {"this_property": ["r²SCAN+rVV10 single point with electric field gradients (20 atoms, 90 k-points): 15 s on 16 vCPUs (AMD EPYC).", "r²SCAN+rVV10 single point (20 atoms, 90 k-points): 18 s on 16 vCPUs (AMD EPYC).", "Together these used 8.8 vCPU-minutes."]}}